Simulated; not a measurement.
{"fragment": "C2", "formula": "C2", "face": "Mo(321)", "about": "Part of a network of reactions for the thermal atomic layer deposition of Mo on itself. The slab was cut from the crystal at rev-vdW-DF2's lattice (a = 3.149 Å), and is 8.2 Å thick, with its lowest 45% of atoms held. It has narrow (110) terraces, between close-packed steps. In rev-vdW-DF2's tests of this slab with Cl, CO and an adatom, a finer k-mesh than the energies' moved an energy of adsorption by up to 0.02 eV (0.9%), a wider cell (where the site was the same) by 0.010 eV (0.5%), and more held layers by 0.007 eV (0.4%), where the percentages are of those energies' mean size.", "method": "Plane-wave PAW DFT. rev-vdW-DF2 made the structures and vibrations, from starts that learned potentials proposed, and r²SCAN+rVV10, optB88-vdW and RPBE are single points on those structures. optB88-vdW is close kin to rev-vdW-DF2, so their agreement shows little, and RPBE has no dispersion, so it binds large fragments too weakly. A star marks what is adsorbed. Each fragment is alone in its cell on a clean face, where a film that grows is crowded and rough. Energies are electronic, with no zero-point energy unless they say so. The slab is Mo66, with its lowest 30 atoms held, in a cell of 1.11 nm² by 22.5 Å, with a dipole correction. Its k-mesh is 2×2 shifted for structures and 3×3 for energies, which are extrapolated from a Gaussian smearing of 0.2 eV. Each energy had a search for lower electronic states. rev-vdW-DF2's also tested for a magnet, and the other methods have spin only where it found one. Free molecules and solids were relaxed in rev-vdW-DF2 too, in cells and meshes of their own, and each method has one cutoff for them and the slab. Atoms count as bonded within 1.22 times the sum of their covalent radii plus 0.1 Å, and hollows of different stacking aren't told apart. Wavenumbers are with the slab held still, so by the reduced mass the stretch of a bond to one of its atoms is too low, by up to about half where that atom is much the lighter.", "search": "The learned potential PET-MAD relaxed 40 starts, which were made by docking it at random sites. It then tried 16 changes to the lowest. Another learned potential relaxed 48 more starts. DFT relaxed 3 of the proposed structures.", "known_errors": ["Against 9 binding energies of H, O and small molecules on Ru, Rh and Ir, derived from measurements, the mean absolute error was 0.33 eV (29% of the mean size) in rev-vdW-DF2, 0.49 (43%) in r²SCAN+rVV10, 0.33 (29%) in optB88-vdW and 0.29 (25%) in RPBE. In rev-vdW-DF2, all of them were too strong. RPBE's error is mostly that of NH₃ and two alkanes, which it binds too weakly or not at all. In rev-vdW-DF2, 7 differences between them of over 0.2 eV (0.61 on average) were 25% off, and 100% had the right sign. So rev-vdW-DF2 missed our pass mark (0.2 eV and 25%, with differences under 50% off and 85% right in sign). Trends between faces are barely tested. No measured case had a halogen, a precursor or a large ligand, or was on Mo or a compound.", "No measured case had B, Si, P, a bare cluster or a C–C scission, and the error in an energy of formation grows with each atom.", "A random 75 early fragments were searched again, about three times as hard and from another seed. In rev-vdW-DF2 that found a state over 0.1 eV lower (3% of a mean formation energy) in 6 of them, by at most 0.8 eV. The larger ones among them had had about 50 to 65 starts on PET-MAD, where later ones have 112."], "formation_energy_eV": {"reaction": "2 CH4(g) → C2* + 4 H2(g)", "rev-vdW-DF2": 1.68, "r²SCAN+rVV10": 1.85, "optB88-vdW": 1.75, "RPBE": 2.33, "range": "0.65 eV, 34% of their mean size (0.17 eV without RPBE)", "signs": "agree"}, "formation_energy_per_atom_eV": {"rev-vdW-DF2": 0.84, "r²SCAN+rVV10": 0.93, "optB88-vdW": 0.88, "RPBE": 1.16}, "in_rev-vdW-DF2": {"bonded": "C to 4 Mo; C to 3 Mo", "bonds_to_the_slab_Å": {"C1–Mo(s)": [2.11, 2.22, 2.4, 2.5], "C2–Mo(s)": [2.07, 2.17, 2.24]}, "own_bonds_Å": {"C1–C2": 1.38}, "bader_charge_e": -1.53, "bader_charges_e": {"C1": -0.77, "C2": -0.76}, "work_function_eV": {"clean": 4.45, "with_it": 4.59}, "d_band_centre_of_the_bonded_atoms_when_clean_eV": -0.19, "largest_move_of_a_slab_atom_Å": 0.17, "wavenumbers_cm-1": "156 394 426 447 536 1252", "poses_and_their_eV_above_it_on_the_structures_mesh": [["C to 4 Mo; C to 3 Mo", 0.0], ["C to 3 Mo; C to 4 Mo", 0.05], ["C to 3 Mo (×2)", 0.17]], "structure_Å": "C1 0.00 0.00 0.27; C2 -1.32 -0.13 0.64; Mo(s) -1.24 0.49 -1.51; Mo(s) 0.84 -1.45 -1.44; Mo(s) 1.64 0.97 -0.63; Mo(s) -1.15 -2.20 -0.02; Mo(s) -3.32 -0.24 0.11"}, "run_times": ["a search for a fragment's poses with the learned potential PET-MAD (68 atoms): 81 s on 16 vCPUs (AMD EPYC).", "relaxations with a learned potential, and not DFT (68 atoms): 7 s on one shared H100.", "rev-vdW-DF2 relaxation of a slab, 4 runs (66 to 68 atoms): 29 to 78 s each on 16 vCPUs (AMD EPYC).", "rev-vdW-DF2 single point on a slab, with a search for lower electronic states, 3 runs (66 to 68 atoms): 15 to 963 s each on 16 vCPUs (AMD EPYC, Intel Xeon).", "r²SCAN+rVV10 single point on a slab, with a search for lower electronic states, 2 runs (66 to 68 atoms): 109 to 495 s each on 16 vCPUs (AMD EPYC, Intel Xeon).", "optB88-vdW single point on a slab, with a search for lower electronic states, 2 runs (66 to 68 atoms): 31 to 49 s each on 16 vCPUs (AMD EPYC).", "RPBE single point on a slab, with a search for lower electronic states, 2 runs (66 to 68 atoms): 29 to 36 s each on 16 vCPUs (AMD EPYC).", "rev-vdW-DF2 force constants of an adsorbate by finite differences in the DFT code (68 atoms): 197 s on 16 vCPUs (AMD EPYC)."]}